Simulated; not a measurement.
{"formula": "Nb4CuSi", "space_group": "P4/mcc", "property": "dilute substitutional solute", "of": {"solute": "Ga"}, "method": {"name": "r²SCAN supercell, relaxed in a fixed cell and corrected for its strain", "program": "dft", "known_error": "In pure non-magnetic metals, plain r²SCAN missed 22 measured heats of solution by 0.13 eV on average and up to 0.5, 32 changes of volume by 0.6 Å³ and up to 3.8, with transition metals' the worst, and 18 bindings with a vacancy by 0.07 eV and up to 0.2, and all three heats at saturation were 0.3 to 0.7 eV too high; no compound was checked."}, "notes": ["One atom of Ga took the place of one of Cu or Si or Nb in a supercell of 48 atoms that repeats every 10.1 Å, and the atoms were relaxed in the fixed cell. Each of three unlike sites was calculated."], "values": {"replaces": "Cu", "heat_of_solution_from_its_element_eV": -1.43, "chemical_potential_of_the_replaced_atom_for_that_heat_from_its_element_eV": -0.03, "heat_of_solution_at_saturation_eV": -0.1, "change_of_volume_Å3_per_solute_atom": 3.0}, "structure": {"cell": {"a": 6.21, "c": 5.029}, "sites": [["Nb", "8m", 0.1591, 0.3417, 0], ["Cu", "2a", 0, 0, 0.25], ["Si", "2c", 0.5, 0.5, 0.25]], "relaxed_in": "r²SCAN", "starting_structure": "a calculated one from the Materials Project"}, "ground_state": {"method": "r²SCAN", "program": "dft", "energy_above_hull_meV_per_atom": 52, "magnetic_order": "none"}, "notes_on_the_results": {"notes": ["Its heat of solution on Cu is −1.43 eV, counted from α-Ga (space group Cmce), so dissolving it gives off heat. By these energies the host lies above a mixture of other phases, and so can't grow in equilibrium. The conditions that those would set stand in for its growth, with a chemical potential, counted from the element at 0 K, of −0.03 eV for Cu. The heat would be −0.91 eV on Si and 0.52 eV on Nb. At saturation the heat on Cu is −0.10 eV, with chemical potentials, counted from the elements at 0 K, of −1.33 eV for Ga and −0.03 eV for Cu, in equilibrium with elemental Nb, solid NbCu₂ (structure by analogy), solid Nb₅Si₃ from the Materials Project and solid Nb₅GaSi₂ from Alexandria. That heat depends on how stable solid NbCu₂ and solid Nb₅GaSi₂ really are, for which only a predicted structure was used. With little or no cost even then, it may dissolve far beyond the dilute limit, or form a compound that isn't listed. The host lies 52 meV per atom above its competing phases of other formulas, and is taken as level with them for the chemical potentials, which is a convention: setting them by the host and some of those phases could move a heat by many times that much.", "With the Ga on Cu, relaxing moves the nearest atoms: 2 Cu by 0.01 Å outwards; 8 Nb by 0.03 Å outwards. The Ga stays on the site, and as nearest neighbours has 2 Cu at 2.52 Å and 8 Nb at 2.69 Å. By the cell's stress and the host's bulk modulus, each atom of Ga would swell the crystal by 3.0 Å³, or 19% of a mean atom's volume. This state has no moments, and no run started with one on the solute.", "On Si the Ga would change the volume by +2.5 Å³, and has 2 Si at 2.52 Å and 8 Nb at 2.68 Å. On Nb it would change the volume by −1.9 Å³, and has 2 Cu at 2.51 Å, 2 Si at 2.79 Å and 3 Nb at 2.82 to 2.99 Å.", "No site between the atoms was calculated. Each cell was relaxed again after the Ga had been pushed 0.3 Å off its place, so that no symmetry could hold it. That gained no more than 0.02 eV. A lower form may still have been missed. Zero-point motion and the entropy of vibrations are left out."]}, "run_times": {"this_property": ["Choice of a supercell: 2 s on 16 vCPUs (AMD EPYC).", "r²SCAN single point, 3 runs (12 atoms, 768 k-points): 13 to 15 s each on 4 vCPUs (AMD EPYC), summing to 41 s.", "r²SCAN single point, 6 runs (48 atoms): from 23 s (3×3×3 k-mesh, spin-polarised) to 3.2 min (192 k-points) on 16 vCPUs, summing to 7.7 min.", "r²SCAN relaxation in a fixed cell, 9 runs (48 atoms, 3×3×3 k-mesh): from 12 s (3 steps) to 73 s (5 steps) on 16 vCPUs, summing to 5.9 min.", "Together these used 3.7 vCPU-hours.", "Its runs, timed or not, include those on the perfect crystal, but not any shared ones behind its elements' energies and its competing phases."]}}